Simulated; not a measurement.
{"formula": "MgCr2Ir3", "space_group": "P4/mmm", "property": "altermagnetism and spin splitting", "method": {"name": "r²SCAN", "program": "dft", "known_error": "Its classing of a given order agreed with a second analysis for all 137 antiferromagnets in our tests, so it is as sure as the calculated order and structure."}, "notes": ["In the calculated order, spins are opposed in all of the Cr–Cr pairs at 2.78 Å and in none at 3.62 Å. The real crystal's pattern can be another.", "The values leave out spin–orbit coupling.", "The remaining notes are on the crystal's structure and ground state.", "r²SCAN puts the magnetic metals Cr, Fe and Co too low in energy beside many of their compounds, so one that has been made can seem unstable, most of all where that element is among its competing phases.", "r²SCAN can give a metal moments that are too large, or that the real one lacks, and can choose the wrong order."], "structure": {"cell": {"a": 2.784, "c": 10.894}, "sites": [["Mg", "1a", 0, 0, 0], ["Cr", "2g", 0, 0, 0.334], ["Ir", "1d", 0.5, 0.5, 0.5], ["Ir", "2h", 0.5, 0.5, 0.1793]], "relaxed_in": "r²SCAN", "starting_structure": "a calculated one from the Alexandria database"}, "values": {"is_altermagnet": false, "largest_spin_moment_within_a_sphere_μB": 2.49}, "ground_state": {"method": "r²SCAN", "program": "dft", "energy_above_hull_meV_per_atom": 33, "magnetic_order": "antiferromagnetic"}, "notes_on_the_results": {"notes": ["It isn't an altermagnet, since a translation takes one spin's atoms to the other's, which makes the two spins' bands the same at every k-point. None of the orders that were searched is one."]}}